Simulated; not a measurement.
{"formula": "Ta4V9", "space_group": "R-3m", "property": "electric field gradients and quadrupole couplings", "method": {"name": "r²SCAN", "program": "dft", "known_error": "In our tests on 74 crystals, none a known magnet or with a U, 83 quadrupole couplings lay typically 10% from the measured ones, but small ones can be far off, and in four salts with nearly degenerate d orbitals Fe's Mössbauer splittings were mostly 1.6 to 3 times too large."}, "notes": ["The gradients are for atoms at rest. Vzz is the tensor's principal value of largest size. A coupling is the size of eQVzz/h, for the isotope's tabulated quadrupole moment Q (Stone, IAEA, INDC(NDS)-0833, 2021). A site's number counts its element's sites in the structure's order.", "Spin–orbit coupling is left out, which can move the gradients at and beside Ta. In our tests it moved some heavy elements' by next to nothing, and Bi's in Bi₂Se₃ by over half.", "The gradients are those of the magnetic state, whose order, uneven filling of the orbitals or slight distortion can give a site a gradient or an asymmetry that the structure's symmetry forbids. Where it makes a site's atoms differ, the largest is given. An NQR line leaves out the hyperfine field of that order, which would split it.", "The remaining notes are on the crystal's structure and ground state.", "r²SCAN can give a metal moments that are too large, or that the real one lacks, and can choose the wrong order."], "caution": "Some of these results are doubtful; see the notes after them.", "structure": {"cell": {"a": 4.956, "c": 27.404}, "sites": [["Ta", "6c", 0, 0, 0.1673], ["Ta", "6c", 0, 0, 0.3522], ["V", "3a", 0, 0, 0], ["V", "6c", 0, 0, 0.4567], ["V", "18h", 0.1657, 0.8343, 0.7424]], "relaxed_in": "r²SCAN", "starting_structure": "a calculated one from the Open Quantum Materials Database"}, "values": {"sites": {"Ta1": {"Vzz_1e21_V_per_m2": -11.7, "asymmetry": 0.0, "isotope": "181Ta", "quadrupole_coupling_size_MHz": 899, "highest_NQR_line_MHz": 193}, "Ta2": {"Vzz_1e21_V_per_m2": 3.35, "asymmetry": 0.0, "isotope": "181Ta", "quadrupole_coupling_size_MHz": 256, "highest_NQR_line_MHz": 55.0}, "V1": {"Vzz_1e21_V_per_m2": 3.29, "asymmetry": 0.0, "Vzz_axis": "along c", "isotope": "51V", "quadrupole_coupling_size_MHz": 4.14, "highest_NQR_line_MHz": 0.887}, "V2": {"Vzz_1e21_V_per_m2": 3.4, "asymmetry": 0.0, "Vzz_axis": "along c (towards a neighbouring V)", "isotope": "51V", "quadrupole_coupling_size_MHz": 4.27, "highest_NQR_line_MHz": 0.915}, "V3": {"Vzz_1e21_V_per_m2": 3.64, "asymmetry": 0.22, "Vzz_axis": "at 31° to its shortest bond (to V)", "isotope": "51V", "quadrupole_coupling_size_MHz": 4.58, "highest_NQR_line_MHz": 0.976}}}, "ground_state": {"method": "r²SCAN", "program": "dft", "energy_above_hull_meV_per_atom": 69, "magnetic_order": "ferromagnetic", "kind_of_order_is_decided_in_this_method": false}, "notes_on_the_results": {"notes": ["By Löwdin's projections, V1's d orbitals hold 4.00 electrons, and dxy + dx²−y² − (dxz + dyz)/2 − dz² is −0.17, with z along the axis of Vzz; V2's d orbitals hold 3.90 electrons, and dxy + dx²−y² − (dxz + dyz)/2 − dz² is −0.14, with z along the axis of Vzz; V3's d orbitals hold 4.04 electrons, and dxy + dx²−y² − (dxz + dyz)/2 − dz² is −0.17, with z along the axis of Vzz. These counts move charge from anions to cations, so they compare only between sites with like neighbours, and to about 0.03 electron. A positive imbalance makes Vzz more positive, but uneven p orbitals, which aren't counted, often outweigh it.", "At Ta1 and Ta2, a coarser mesh of k-points may change the gradient by up to a quarter, or by 0.04 × 10²¹ V/m² where it is small.", "The remaining notes are on the crystal's structure and ground state.", "The magnetic order is undecided, since the lowest states are too close to rank with confidence."]}, "run_times": {"this_property": ["r²SCAN single point with electric field gradients, 2 runs (13 atoms, spin-polarised): 30 s (500 k-points) and 79 s (1,323 k-points) on 16 vCPUs (AMD EPYC).", "r²SCAN single point (13 atoms, 512 k-points, spin-polarised): 62 s on 16 vCPUs (AMD EPYC).", "Together these used 46 vCPU-minutes."]}}